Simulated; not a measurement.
{"formula": "CaPd15Bi4", "space_group": "P4/mmm", "property": "relaxed structure and formation energy", "method": {"name": "r²SCAN", "program": "dft", "known_error": "On compounds other than oxides and halides in our tests, it missed measured formation enthalpies by 0.06 eV per atom and volumes by 1.6% on average. Its competing phases and elements may have used any of our builds. Put on one zero, their energies agreed within 0.13 meV per atom in nine of ten, but about one magnetic run in fifty ended in another state."}, "notes": ["A learned potential took the relaxation's first steps, and DFT finished it. No distortion of lower symmetry was looked for, except any that an order of spins or orbitals brings, so the crystal may be unstable against one.", "The values with spin–orbit coupling rest on a further run, with no atom moved. All the others leave it out. In our tests on four compounds of Pb, formation energies lay 0.12 eV per atom below measured enthalpies on average without the coupling, and 0.03 below with it.", "The hull is built from a list of measured and predicted phases of these elements, in the same method. Most of those were relaxed by a learned potential and then loosely by DFT, which in a few left the potential's cell as it was.", "In our tests the cohesive energies of 22 transition metals missed by 0.4 eV per atom on average, and a compound carries its elements' errors in proportion.", "Without spin–orbit coupling, which lowers free atoms of Tl, Pb, Bi and Po, the cohesive energy is too high.", "The states at the Fermi level are averaged over about 0.1 eV.", "A label such as Pd1 counts that element's sites, in the structure's order.", "The formation energy is relative to fcc Ca, fcc Pd (ferromagnetic in r²SCAN, unlike the real metal; the moments lower that metal by about 10 meV per Pd atom) and rhombohedral Bi.", "Our list of phases has no other structure of this formula, so none was compared."], "values": {"formation_energy_eV_per_atom": -0.293, "energy_above_hull_meV_per_atom": 18, "cohesive_energy_eV_per_atom": 3.93, "band_gap_eV": 0.0, "states_at_fermi_level_per_eV_per_atom": 0.43, "unenhanced_sommerfeld_coefficient_mJ_per_K2_per_mol_of_atoms": 1.02, "density_g_per_cm3": 11.94, "volume_Å3_per_atom": 17.2, "magnetic_order": "none", "formation_energy_with_spin_orbit_eV_per_atom": -0.247, "band_gap_with_spin_orbit_eV": 0.0, "states_at_fermi_level_with_spin_orbit_per_eV_per_atom": 0.42, "dimensions_of_bonding": 3, "is_polar": false, "nearest_neighbours_Å": {"Pd–Bi": 2.81, "Pd–Pd": 2.84, "Ca–Pd": 2.9}, "neighbours": {"Ca": "12 Pd (4 at 2.90 and 8 at 2.92 Å) [cuboctahedron]", "Pd1": "4 Ca at 2.90 Å and 8 Pd at 2.92 Å [cuboctahedron]", "Pd2, Pd3, Pd4 and Pd6": "8 Pd at 2.84 to 2.93 Å and 4 Bi at 2.87 to 2.96 Å [cuboctahedron]", "Pd5": "2 Bi at 2.81 Å, 8 Pd (4 at 2.90, 2 at 2.92 and 2 at 2.93 Å) and 2 Ca at 2.92 Å", "Bi1 and Bi2": "12 Pd at 2.81 to 2.96 Å [cuboctahedron]"}, "shortest_distances_of_other_pairs_Å": {"Ca–Bi": 3.99}, "lowest_mixture_of_other_formulas": [{"formula": "Pd3Bi", "space_group": "Pmma", "share_of_atoms": 0.6, "formation_energy_eV_per_atom": -0.239, "structure_is_from": "the Materials Project"}, {"formula": "CaPd6Bi", "space_group": "Fm-3m", "share_of_atoms": 0.4, "formation_energy_eV_per_atom": -0.417, "structure_is_from": "our own calculations"}], "energy_above_that_mixture_meV_per_atom": 18}, "structure": {"cell": {"a": 4.108, "c": 20.386}, "sites": [["Ca", "1a", 0, 0, 0], ["Pd", "1c", 0.5, 0.5, 0], ["Pd", "2e", 0, 0.5, 0.5], ["Pd", "2h", 0.5, 0.5, 0.2041], ["Pd", "2h", 0.5, 0.5, 0.4009], ["Pd", "4i", 0, 0.5, 0.1016], ["Pd", "4i", 0, 0.5, 0.3004], ["Bi", "2g", 0, 0, 0.1956], ["Bi", "2g", 0, 0, 0.399]], "relaxed_in": "r²SCAN", "before_relaxation": {"source": "a calculated one from the Alexandria database", "space_group": "P4/mmm", "cell": {"a": 4.141, "c": 20.593}, "sites": [["Ca", "1a", 0, 0, 0], ["Pd", "1c", 0.5, 0.5, 0], ["Pd", "2e", 0, 0.5, 0.5], ["Pd", "2h", 0.5, 0.5, 0.204], ["Pd", "2h", 0.5, 0.5, 0.4008], ["Pd", "4i", 0, 0.5, 0.1016], ["Pd", "4i", 0, 0.5, 0.3002], ["Bi", "2g", 0, 0, 0.1957], ["Bi", "2g", 0, 0, 0.3991]]}}, "notes_on_the_results": {"notes": ["The relaxed crystal is itself among the listed phases, one from Alexandria.", "No lower state came from starting with parallel spins."]}, "run_times": {"relaxation_and_ground_state": ["The learned potential PET-MAD, first guess at the structure, which DFT may not use (20 atoms): 13 s on 4 vCPUs (Intel Xeon).", "r²SCAN single point, 4 runs (20 atoms): from 28 s (32 k-points, spin-polarised) to 70 s (98 k-points, spin-polarised, light settings) on 4 vCPUs (Intel Xeon), summing to 3.4 min.", "r²SCAN single point (20 atoms, 676 k-points): 40 s on 16 vCPUs (Intel Xeon).", "r²SCAN relaxation (20 atoms, 128 k-points, 4 steps): 14 s on 16 vCPUs (Intel Xeon).", "r²SCAN single point with band energies (20 atoms, 128 k-points, bands at 96 k-points): 45 s on 16 vCPUs (Intel Xeon).", "r²SCAN single point with density of states (20 atoms, 50 k-points, 400-point k-mesh for the density of states): 11 s on 16 vCPUs (Intel Xeon).", "r²SCAN+SOC single point with density of states (20 atoms, 50 k-points, 400-point k-mesh for the density of states): 77 s on 16 vCPUs (Intel Xeon).", "Together these used 64 vCPU-minutes."]}}